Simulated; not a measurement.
{"formula": "K2LiGaF6", "space_group": "Fm-3m", "property": "doping limits", "method": {"name": "r²SCAN supercells of the charged native defects, at one k-point, corrected for their size, and set against HSE06's band edges", "program": "VASP 6.6.1, with our DFT code for the band edges and the permittivity, and pydefect 0.10.1 for the correction", "known_error": "Where two crystals' limits differed by 0.75 eV or more, the one with the lower value had reached the higher measured carrier density in 26 of 26 p-type pairs, mostly against three oxides, and 36 of 47 n-type ones, and in wide gaps the limits can be too hopeful by 0.7 eV or more."}, "notes": ["A limit is the Fermi level at which the first of these native defects costs nothing, and says nothing of whether a dopant dissolves or is shallow. The growth may be as rich in F as the element is at 0 K, and isn't limited by the hot gas.", "The remaining notes are on the crystal's structure and ground state.", "The gap of a halide in r²SCAN is typically 25 to 35% too narrow, by our tests."], "caution": "Some of these results are doubtful; see the notes after them.", "values": {"host_band_gap_eV": 9.03, "p_type_limit_above_valence_band_eV": 0.35, "n_type_limit_below_conduction_band_eV": 1.95, "growth_for_these_limits": "the best for each doping", "are_only_lower_bounds": true}, "structure": {"cell": {"a": 7.926}, "sites": [["K", "8c", 0.25, 0.25, 0.25], ["Li", "4a", 0, 0, 0], ["Ga", "4b", 0.5, 0.5, 0.5], ["F", "24e", 0.2604, 0, 0]], "relaxed_in": "r²SCAN", "starting_structure": "a calculated one from the Materials Project"}, "ground_state": {"method": "r²SCAN", "program": "our DFT code", "energy_above_hull_meV_per_atom": 0, "magnetic_order": "none"}, "notes_on_the_results": {"notes": ["The limits are from vacancies of K, Li, Ga and F; the vacancy of a whole GaF₆ ion; interstitial K, Li, Ga and F; the antisites F on K, F on Li, F on Ga, K on F, Li on F, Ga on F, Ga on K, Ga on Li and Li on Ga. Net charges are in brackets, with any spin. With its electrons paired, each is taken at its usual charges, or, if it has none, at growing charges of both signs, up to one that is too great for it, and beyond 4 only as far as its ions' full charges lead. Unpaired electrons are tried where one of those states has a level for them. A listed state needn't be the defect's stable one anywhere in the gap, and at a high charge may include carriers that the host traps beside it. No molecular ion was calculated as an interstitial. The supercell has 60 atoms, and its images lie 9.7 Å apart. There, at one mean-value k-point, away from Γ, VASP relaxed 89 defect structures with PBEsol, and then, with r²SCAN, each defect's best at each charge that it held. A relaxation stops, often at its first step in the second functional, once it is predicted to gain under 4 meV more in the first or 8 meV in the second, and that gain is counted. One that runs out of steps may have up to 50 meV left. The size correction (after Kumagai and Oba) uses a static permittivity of 7.3.", "Aligned by the mean electrostatic potential, HSE06's valence-band top lies 1.11 eV below r²SCAN's, and its conduction-band bottom 0.34 eV above r²SCAN's, whose gap is 7.58 eV with the supercell's settings. The chemical potentials are bounded by the crystal's competing phases, calculated in our DFT code with r²SCAN at 0 K. Any lower form of its own formula is ignored.", "p-type limit: 0.35 eV, counted from the valence-band top into the gap. With the Fermi level there, the GaF₆ vacancy (3+) and Ga on Li (2+) cost nothing. This is in the growth that favours p-type doping most, with chemical potentials, counted from the elements at 0 K, of −5.90 eV for K, −6.22 eV for Li, −12.41 eV for Ga and −0.13 eV for F, in equilibrium with solid LiF from the Materials Project and solid KF₃ (structure by analogy). The limit depends on how stable solid KF₃ really is, for which only a predicted structure was used.", "In that growth, with the Fermi level at the valence-band top, the formation energies, in the order in which the donors would pin it, are −1.06 eV for the GaF₆ vacancy (3+), −0.70 eV for Ga on Li (2+), −0.28 eV for the F vacancy (+), 0.08 eV for interstitial F (+), 0.19 eV for interstitial Li (+), 0.23 eV for F on Ga (+, spin 3/2), 1.49 eV for Ga on F (4+), 0.87 eV for Li on F (2+), 1.54 eV for K on F (2+), 3.04 eV for interstitial Ga (3+), 2.16 eV for Ga on K (2+), 6.08 eV for Ga on F (3+, spin 1/2), 4.41 eV for the GaF₆ vacancy (2+, spin 1/2), 3.03 eV for interstitial K (+), 8.25 eV for interstitial Ga (2+, spin 1/2), 9.91 eV for Ga on F (2+), 5.63 eV for Ga on Li (+, spin 1/2), 6.28 eV for Ga on K (+, spin 1/2), 6.30 eV for Li on F (+, spin 1/2), 7.97 eV for K on F (+, spin 1/2), 12.04 eV for interstitial Ga (+) and 15.70 eV for Ga on F (+, spin 1/2). Around the GaF₆ vacancy (3+), its 8 nearest K (at first 3.43 Å away) move about 0.15 Å outwards, and its 6 nearest Li (at first 3.96 Å away) move about 0.25 Å outwards, counted from where the ion's middle was.", "n-type limit: 1.95 eV, counted from the conduction-band bottom into the gap. With the Fermi level there, the Li vacancy (−) and Li on Ga (2−) cost nothing. This is in the growth that favours n-type doping most, with chemical potentials, counted from the elements at 0 K, of −1.49 eV for K, −2.03 eV for Li, 0.00 eV for Ga and −4.36 eV for F, in equilibrium with elemental Ga and solid KF from the Materials Project.", "In that growth, with the Fermi level at the conduction-band bottom, the formation energies, in the order in which the acceptors would pin it, are −1.95 eV for the Li vacancy (−), −3.90 eV for Li on Ga (2−), −1.62 eV for the K vacancy (−), −3.07 eV for F on K (2−), −3.30 eV for the Ga vacancy (3−), −0.70 eV for the F vacancy (−), −0.05 eV for Li on F (4−), 0.45 eV for F on Ga (4−), 0.58 eV for F on Li (2−), 1.03 eV for Li on F (3−, spin 1/2), 0.35 eV for interstitial F (−), 1.09 eV for Li on F (2−), 2.11 eV for F on Ga (3−, spin 1/2), 1.76 eV for the Ga vacancy (2−, spin 1/2), 2.09 eV for Li on Ga (−, spin 1/2), 4.32 eV for Ga on F (2−, spin 1), 2.90 eV for Li on F (−, spin 1/2), 6.15 eV for F on Ga (2−), 3.98 eV for F on Li (−, spin 1/2), 4.32 eV for Ga on F (−, spin 1/2) and 11.87 eV for F on Ga (−, spin 1/2). For a lower form of F on Li (2−), F on Li (4−), a lower form of F on Ga (4−), K on F (2−) and Ga on F (4−) there is only a rough estimate from PBEsol, by which each would pin the Fermi level later. Around the Li vacancy (−), its 6 nearest F (at first 2.06 Å away) move about 0.1 Å outwards.", "HSE06 often falls short in a gap this wide. DD-RSH-CAM, a hybrid whose exact exchange follows the crystal's screening in r²SCAN, puts the band edges 13.4 eV apart, by our DFT code and without spin–orbit coupling. With its edges in place of HSE06's, the same defects would give a p-type limit of 3.54 eV and an n-type limit of 3.18 eV. That can't be trusted across so large a difference, but the limits from HSE06 are probably too hopeful.", "F on K (2+), F on K (+), F on Li (2+), F on Li (+), F on Ga (2+), K on F (4+), K on F (3+), Li on F (4+) and Li on F (3+) are left out, since each doesn't hold that charge here, and takes electrons from the valence band or from distant atoms. F on K (4−), F on K (3−), K on F (4−) and Ga on F (3−) are left out, since each doesn't hold that charge here, and gives electrons to the conduction band or to distant atoms. Whether a defect holds a charge was tested only in PBEsol or r²SCAN, so a state that is left out might be held with the Fermi level between r²SCAN's band edge and HSE06's. The p-type limit lies beyond r²SCAN's own band edge, so such a state could pin the Fermi level sooner.", "A self-trapped hole in the perfect crystal, which isn't counted here, costs nothing with the Fermi level 1.59 eV above the valence-band top, so by this method it pins the Fermi level there first."]}, "run_times": {"this_property": ["Our DFT code, r²SCAN single point (10 atoms, 4×4×4 k-mesh): 4 s on 4 vCPUs (Intel Xeon 6975P-C).", "Our DFT code, HSE06 single point (10 atoms, 4×4×4 k-mesh): 14 s on 16 vCPUs (Intel Xeon).", "Our DFT code, r²SCAN single point with band energies (10 atoms, 5×5×5 k-mesh, bands at 4 k-points): 8 s on 4 vCPUs (Intel Xeon).", "Our DFT code, r²SCAN DFPT Γ-point phonons, permittivity and Born charges with their ground state (10 atoms, 4×4×4 k-mesh, further k-points of its own for the field's response): 56 s on 4 vCPUs (Intel Xeon).", "pydefect, finite-size charge corrections, 134 runs: 2 to 4 s each on 4 vCPUs, summing to 5.6 min.", "Our DFT code, r²SCAN DFPT permittivity and Born charges with their ground state (10 atoms, 4×4×4 k-mesh, further k-points of its own for the field's response): 14 s on 4 vCPUs (Intel Xeon).", "Our DFT code, RPA@r²SCAN dielectric matrix at one q-point with its ground state (10 atoms, 4 k-points, 1,117 empty bands, 150 eV screening cutoff): 13 s on 16 vCPUs (Intel Xeon).", "Our DFT code, DD-RSH-CAM single point (10 atoms, 4×4×4 k-mesh): 14 s on 16 vCPUs (Intel Xeon).", "Its runs, timed or not, include those on the perfect crystal, and any on an element, but not those behind its hull of competing phases."]}}